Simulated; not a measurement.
{"formula": "Pd2Si", "space_group": "P-62m", "property": "relaxed structure and ground state", "method": {"name": "r²SCAN+D4", "program": "dft", "in_general": "The crystal is relaxed with density functional theory in a plane-wave PAW code, using r²SCAN+D4, with spin. That is r²SCAN, a meta-GGA functional, with the D4 correction for dispersion forces. DFT starts from a learned potential's guess (PET-MAD or PET-OMat) where that lies near the starting structure, and from the starting structure too where the guess goes far. A few collinear magnetic orders are tried wherever a moment survives, and the relaxation keeps the starting symmetry unless such an order lowers it. All this is at 0 K, for perfectly ordered crystals, without zero-point energy, spin–orbit coupling or a Hubbard U. D4 adds an attraction between pairs of atoms, whose strength goes by their elements, their numbers of neighbours and their estimated charges, and a term for triples. For many elements the pairs' strength can change abruptly with the number of neighbours, which put steps of up to 40 meV per atom in the energies of their measured crystals as we scaled the cells. Such steps turned up with Be, Na, Mg, K, Ca, Cr, Mn, Fe, Co, Ni, Rb, Sr, Tc, Ru, Pd, In, Sn, Cs, Ba, Eu, Re, Os, Tl and Pb, though seldom with some of them. Smaller ones, of up to about 7 meV per atom, also turned up with some of the other elements, most often Mo and W."}, "notes": ["The dispersion term of r²SCAN+D4 can change abruptly with an atom's number of neighbours. As we scaled measured crystals' cells, this put steps of up to 23 meV per atom in the energies of some with Pd. We didn't check this crystal or its elements' references for such a step. One could make its cell and energy wrong."], "values": {"volume_Å3_per_atom": 13.98, "density_g_per_cm3": 9.54, "formation_energy_eV_per_atom": -0.709, "band_gap_eV": 0.0, "magnetic_order": "none"}, "structure": {"cell": {"a": 6.45, "c": 3.492}, "sites": [["Pd", "3f", 0.394, 0, 0], ["Pd", "3g", 0.7356, 0, 0.5], ["Si", "1a", 0, 0, 0], ["Si", "2d", "1/3", "2/3", 0.5]], "relaxed_in": "r²SCAN+D4", "starting_structure": "a measured one from the Crystallography Open Database", "before_relaxation": {"space_group": "P-62m", "cell": {"a": 6.496, "c": 3.433}, "sites": [["Pd", "3f", 0.3938, 0, 0], ["Pd", "3g", 0.7364, 0, 0.5], ["Si", "1a", 0, 0, 0], ["Si", "2d", "1/3", "2/3", 0.5]]}}, "measured": ["Measured at an unlisted temperature: a = 6.496 Å and c = 3.433 Å (Acta Chemica Scandinavica 20, 2381, 1966; COD 9017376). The relaxed volume is 0.3% larger. In the measured cell, the relaxed fractional coordinates put every atom within 0.01 Å of its measured place."], "notes_on_the_results": {"notes": ["Relaxed Pd₂Si: space group P-62m, 9 atoms in the primitive cell, 13.98 Å³ per atom, 9.54 g/cm³", "Neighbours: Pd1 has 5 Si (1 at 2.54 and 4 at 2.64 Å) and 6 Pd (2 at 2.81 and 4 at 2.84 Å). Pd2 has 4 Si (2 at 2.40 and 2 at 2.44 Å) and 8 Pd (2 at 2.81, 4 at 2.84 and 2 at 2.95 Å) [distorted cuboctahedron]. Si1 has 9 Pd (6 at 2.44 and 3 at 2.54 Å) [tricapped trigonal prism]. Si2 has 9 Pd (3 at 2.40 and 6 at 2.64 Å). The shortest Si–Si distance is 3.49 Å.", "Formation energy: −0.709 eV per atom, from fcc Pd (space group Fm-3m, ferromagnetic in r²SCAN+D4, unlike the real metal; the moments lower it by about 10 meV per atom) and Si (space group Fd-3m).", "Magnetism: no moments. No lower state came from starting with parallel spins.", "Band gap (r²SCAN+D4): none, so it is a metal. Its electrons could fill whole bands, but these overlap the next by at least 1.78 eV. The density of states at the Fermi level, averaged over about 0.1 eV, is 0.19 per eV per atom."]}, "run_times": {"this_calculation": ["r²SCAN+D4 single point, 5 runs (9 atoms): from 7 s (360 k-points, light settings) to 37 s (360 k-points, spin-polarised, light settings) on 4 vCPUs (AMD EPYC), summing to 1.8 min.", "r²SCAN+D4 relaxation (9 atoms, 396 k-points, 4 steps): 47 s on 4 vCPUs (AMD EPYC).", "r²SCAN+D4 single point with band energies (9 atoms, 396 k-points, bands at 158 k-points): 36 s on 4 vCPUs (AMD EPYC).", "Together these used 13 vCPU-minutes."]}}